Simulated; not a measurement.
{"formula": "TiGeO4", "space_group": "P2_1/c", "property": "point defect", "of": {"defect": "interstitial H"}, "method": {"name": "r²SCAN supercell at one k-point, searched from several starting structures in PBEsol, corrected for its size, and set against HSE06's band edges", "program": "VASP 6.6.1, with our DFT code for the band edges and the permittivity, and pydefect 0.10.1 for the correction"}, "notes": ["Charges from +1 to −1 were calculated, in a supercell of 96 atoms whose images lie 10.7 Å apart. There, at one mean-value k-point, away from Γ, VASP relaxed twelve defect structures with PBEsol, and then, with r²SCAN, the best at each charge that the defect held. A relaxation stops, often at its first step in the second functional, once it is predicted to gain under 4 meV more in the first or 8 meV in the second, and that gain is counted. One that runs out of steps may have up to 50 meV left. The size correction (after Kumagai and Oba) uses a static permittivity of 33 to 188 by axis.", "Only its likeliest places were calculated, so a lower one may have been missed. Only the nearest neighbours are listed, so longer bonds may be left out. In such a compound of Ti, HSE06's gap may be too wide as well as too narrow, and the levels' depths err with it. The edges' error also passes into the formation energies of charged states, and of those with a shallow or localised carrier.", "The remaining notes are on the crystal's structure and ground state.", "The gap in r²SCAN is typically 20 to 30% too narrow, by our tests."], "caution": "Some of these results are doubtful; see the notes after them.", "structure": {"cell": {"a": 5.373, "b": 4.492, "c": 5.347, "beta": 113.47}, "sites": [["Ti", "2a", 0, 0, 0], ["Ge", "2d", 0.5, 0, 0.5], ["O", "4e", 0.1603, 0.1864, 0.3554], ["O", "4e", 0.3534, 0.7023, 0.6571]], "relaxed_in": "r²SCAN", "starting_structure": "a calculated one from the Alexandria database"}, "values": {"host_band_gap_eV": 3.22, "stable_charges": [1, 0], "further_charges_may_be_stable": true, "transition_levels": [{"charges": "+1/0", "above_valence_band_eV": 3.03, "below_conduction_band_eV": 0.19, "kind": "electron localised at the defect"}], "formation_energy_with_fermi_level_at_valence_band_top_eV": {"+1": -1.78, "0": 1.25}, "formation_energy_with_fermi_level_in_mid_gap_eV": -0.17, "growth_for_these_energies": {"favours_the_defect": "most", "chemical_potentials_from_elements_at_0_K_eV": {"H": -0.71}, "in_equilibrium_with": ["H₂ gas at 1000 K and 1 bar"]}, "unpaired_electrons": {"+1": 0, "0": 1}, "capture_of_a_carrier": {"charge_before": 0, "captures": "hole", "zero_phonon_line_eV": 3.03, "relaxation_energy_eV": 0.65, "mean_phonon_energy_meV": 87, "huang_rhys_factor": 7.5, "classical_barrier_to_nonradiative_capture_eV": 2.19, "emission_peak_if_radiative_eV": 2.38, "emission_width_at_300_K_eV": 0.58}}, "ground_state": {"method": "r²SCAN", "program": "our DFT code", "energy_above_hull_meV_per_atom": 46, "magnetic_order": "none"}, "notes_on_the_results": {"notes": ["Aligned by the mean electrostatic potential, HSE06's valence-band top lies 0.76 eV below r²SCAN's, and its conduction-band bottom 0.53 eV above r²SCAN's, whose gap is 1.93 eV with the supercell's settings. Unless it is said below, a deep level stays put while those edges move, so its depth changes by that edge's shift.", "At the level (+1/0) the electron is localised on a single Ti (one with 6 O neighbours). Its energy is taken from the orbital that it fills, in the distorted cell with that orbital empty, since r²SCAN would spread it out, and moves with the conduction-band bottom from r²SCAN to HSE06. It isn't known whether the defect can turn negative, since no starting structure put a second electron into the first one's distortion.", "At a charge of +1, it has 1 O at 0.99 Å. At a charge of 0 the defect has the localised electron. 82% of its orbital is on one Ti. The Ti's 6 bonds to O, of 1.93 to 1.98 Å, lengthen by between 0.02 and 0.06 Å.", "At a charge of 0 the defect can capture a hole from the valence-band top, which frees 3.03 eV. The atoms then move, by 0.9 amu^½ Å in mass-weighted distance, and give 0.65 eV to phonons, so the emission peaks at 2.38 eV. Of that relaxation, 0.31 eV is the correction for the cell's size, mostly for the ions' polarisation beyond it. The motion and its forces are only those within the cell. By the forces that set off that motion, the phonons' mean energy is 87 meV, and so the Huang–Rhys factor is 7.5. That makes the band 0.56 eV wide at half its height in the cold, and 0.58 eV at 300 K. The two states' parabolas cross 2.2 eV up, which is the classical barrier to capture without light. Any error in HSE06's gap passes into these energies. Stiff modes rule the phonons' mean energy, so the Huang–Rhys factor is a lower bound. In our tests in GaN, this method's emission peaks were 0.15 to 0.9 eV too low.", "With the Fermi level at the valence-band top, the formation energy is 5.91 eV at a charge of −1. By these runs that charge is never stable, and in a larger cell the defect may not keep it.", "H₂ is taken as no richer than at 1000 K and 1 bar, and all else is at 0 K. Steam and hydrogen's other gaseous compounds are counted only as solids at 0 K, so in a crystal that hydrogen reduces easily the true formation energy is higher. With the Fermi level less than 1.78 eV above the valence-band top its energy is below zero, so it would form until it had pushed the Fermi level back."], "on_the_method": {"known_error": "This sort of defect wasn't checked systematically, but donors' levels deeper than 0.1 eV were 0.4 eV from measured ones on average, and anion vacancies' 0.6 eV; formation energies were 0.5 eV off for Schottky and Frenkel pairs, nearly all in halides, and a like calculation of neutral oxygen vacancies was 0.8 eV off."}}, "run_times": {"this_property": ["Our DFT code, r²SCAN single point (12 atoms, 72 k-points): 7 s on 4 vCPUs (Intel Xeon).", "Our DFT code, HSE06 single point with band energies (12 atoms, 90 k-points, bands at 1 k-point): 43 s on 16 vCPUs (Intel Xeon).", "Our DFT code, r²SCAN single point with band energies (12 atoms, 160 k-points, bands at 4 k-points): 13 s on 4 vCPUs (Intel Xeon).", "Our DFT code, r²SCAN DFPT Γ-point phonons, permittivity and Born charges with their ground state (12 atoms, 120 k-points, further k-points of its own for the field's response): 38 s on 16 vCPUs (AMD EPYC).", "Our DFT code, r²SCAN DFPT Γ-point phonons with their ground state (12 atoms, 480 k-points): 62 s on 16 vCPUs (AMD EPYC).", "pydefect, finite-size charge corrections, 20 runs: 2 s each on 4 vCPUs, summing to 40 s.", "Its runs, timed or not, include those on the perfect crystal, and any on an element, but not those behind its hull of competing phases."]}}